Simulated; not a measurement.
{"formula": "Sr3Au9Ga2", "space_group": "Immm", "property": "electric field gradients and quadrupole couplings", "method": {"name": "r²SCAN", "program": "dft", "known_error": "These runs use's own PAW data, which differ from the ground state's."}, "notes": ["The gradients are for atoms at rest. Vzz is the tensor's principal value of largest size. A coupling is the size of eQVzz/h, for the isotope's tabulated quadrupole moment Q (Stone, IAEA, INDC(NDS)-0833, 2021). A site's number counts its element's sites in the structure's order.", "Spin–orbit coupling is left out, which can move the gradients at and beside Au. In our tests it moved some heavy elements' by next to nothing, and Bi's in Bi₂Se₃ by over half."], "caution": "Some of these results are doubtful; see the notes after them.", "structure": {"cell": {"a": 4.526, "b": 10.36, "c": 13.155}, "sites": [["Sr", "2a", 0, 0, 0], ["Sr", "4i", 0, 0, 0.3082], ["Au", "2d", 0.5, 0, 0.5], ["Au", "8l", 0, 0.2842, 0.1228], ["Au", "8l", 0, 0.3664, 0.3337], ["Ga", "4h", 0, 0.227, 0.5]], "relaxed_in": "r²SCAN", "starting_structure": "a calculated one from the Alexandria database"}, "values": {"sites": {"Sr1": {"Vzz_1e21_V_per_m2": -0.71, "asymmetry": 0.37, "isotope": "87Sr", "quadrupole_coupling_size_MHz": 5.2, "highest_NQR_line_MHz": 0.857}, "Sr2": {"Vzz_1e21_V_per_m2": -4.38, "asymmetry": 0.37, "isotope": "87Sr", "quadrupole_coupling_size_MHz": 32.3, "highest_NQR_line_MHz": 5.32}, "Au1": {"Vzz_1e21_V_per_m2": 18.3, "asymmetry": 0.99, "isotope": "197Au", "quadrupole_coupling_size_MHz": 242, "highest_NQR_line_MHz": 139}, "Au2": {"Vzz_1e21_V_per_m2": 14.2, "asymmetry": 0.17, "Vzz_axis": "at 77° to its shortest bond (to Au)", "isotope": "197Au", "quadrupole_coupling_size_MHz": 188, "highest_NQR_line_MHz": 94.5}, "Au3": {"Vzz_1e21_V_per_m2": -19.5, "asymmetry": 0.06, "Vzz_axis": "at 41° to its shortest bond (to Ga)", "isotope": "197Au", "quadrupole_coupling_size_MHz": 258, "highest_NQR_line_MHz": 129}, "Ga": {"Vzz_1e21_V_per_m2": -7.39, "asymmetry": 0.57, "isotope": "69Ga", "quadrupole_coupling_size_MHz": 30.6, "highest_NQR_line_MHz": 16.1}}}, "ground_state": {"method": "r²SCAN", "program": "dft", "energy_above_hull_meV_per_atom": 53, "magnetic_order": "none"}, "notes_on_the_results": {"notes": ["By Löwdin's projections in the DFT code, Au1's d orbitals hold 9.71 electrons, and dxy + dx²−y² − (dxz + dyz)/2 − dz² is −0.02, with z along the axis of Vzz; Au2's d orbitals hold 9.70 electrons, and dxy + dx²−y² − (dxz + dyz)/2 − dz² is −0.01, with z along the axis of Vzz; Au3's d orbitals hold 9.69 electrons, and dxy + dx²−y² − (dxz + dyz)/2 − dz² is +0.01, with z along the axis of Vzz. These counts move charge from anions to cations, so they compare only between sites with like neighbours, and to about 0.03 electron. A positive imbalance makes Vzz more positive, but uneven p orbitals, which aren't counted, often outweigh it.", "The gradient at Au1, Au2 and Au3 is less sure than the known error says. Those of linear gold(I) were 11 to 38% too small, and those of square-planar gold(III) up to 1.9 mm/s off, most of all where the measured one is near zero.", "At Sr1, Sr2 and Ga, a coarser mesh of k-points may change the gradient by up to a quarter, or by 0.04 × 10²¹ V/m² where it is small.", "Where the asymmetry is near 1, Vzz's sign and axis say little."]}, "run_times": {"this_property": ["r²SCAN single point with electric field gradients (14 atoms, 648 k-points): 3.1 min on 4 vCPUs (Intel Xeon).", "r²SCAN single point with electric field gradients on a coarser k-mesh as a check (14 atoms, 288 k-points): 85 s on 4 vCPUs (Intel Xeon).", "r²SCAN single point (14 atoms, 288 k-points): 17 s on 16 vCPUs (AMD EPYC).", "Together these used 22 vCPU-minutes."]}}